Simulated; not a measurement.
{"formula": "Fe2CoRhN", "space_group": "P4/mmm", "property": "magnetic moments under pressure", "method": {"name": "r²SCAN, from cells of slightly less and more volume with the shape and atoms relaxed, at 0 K", "program": "dft", "known_error": "In our tests of r²SCAN on three strongly magnetic metals, the net moment's fall with pressure was within 12% of the measured one in two of them, but three times too small in YFe₂, and in 29 crystals whose d ln m/d ln V was 1 or more, another meta-GGA found no magnetic order in half, and typically differed by a factor of two in the rest."}, "notes": ["The remaining notes are on the crystal's structure and ground state.", "r²SCAN can give a metal moments that are too large, or that the real one lacks, and can choose the wrong order."], "caution": "The crystal's structure or ground state is in some doubt; see the notes after the results.", "structure": {"cell": {"a": 3.873, "c": 3.703}, "sites": [["Fe", "2e", 0, 0.5, 0.5], ["Co", "1a", 0, 0, 0], ["Rh", "1c", 0.5, 0.5, 0], ["N", "1b", 0, 0, 0.5]], "relaxed_in": "r²SCAN", "starting_structure": "a calculated one from the Alexandria database"}, "values": {"log_moment_slope_with_log_volume": 0.43, "hydrostatic_bulk_modulus_GPa": 218}, "ground_state": {"method": "r²SCAN", "program": "dft", "energy_above_hull_meV_per_atom": 76, "magnetic_order": "ferromagnetic"}, "notes_on_the_results": {"notes": ["With 2% less and more volume (steps of 0.02 in ln V), and the shape and atoms relaxed, in the same magnetic order, the pressure changes by +4.57 and −4.16 GPa, which is a bulk modulus of 218 GPa. Each 1% of volume changes a by 0.37% and c by 0.25%.", "The integral of the spin density's size, which is 1.83 μB per atom, changes by −0.87% when squeezed and by +0.84% when stretched, so d ln m/d ln V is 0.43. The net moment changes by −0.051 and +0.048 μB per formula unit.", "The remaining notes are on the crystal's structure and ground state.", "The ground state leaves out spin–orbit coupling, which is strong on Rh, and can change or remove the moments, and with them the order and any gap."]}, "run_times": {"this_property": ["r²SCAN relaxation in a fixed cell, 5 runs (5 atoms, 1,458 k-points, spin-polarised, 1 step): 6 to 7 s each on 16 vCPUs (AMD EPYC), summing to 32 s."]}}